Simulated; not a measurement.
{"formula": "YCuSeS", "space_group": "P3m1", "property": "spin–orbit splittings at the band edges", "method": {"name": "r²SCAN with spin–orbit coupling", "program": "dft", "known_error": "In our tests on 11 semiconductors with no atom heavier than tellurium, r²SCAN's split-off energies were typically 5% under the measured ones (in Carrier and Wei, arXiv:cond-mat/0403409), while its gaps are usually too narrow, and its spin splittings have had only one test against measurement (Sakano et al., arXiv:1205.3005)."}, "notes": ["The bands, and so the gap, were made self-consistent with spin–orbit coupling, with no atom moved.", "The remaining notes are on the crystal's structure and ground state.", "r²SCAN puts Cu's and Ag's filled d levels too high, so such a compound's gap is typically 0.6 to 1.1 eV too narrow, and can close."], "values": {"r²SCAN_gap_without_the_coupling_eV": 1.49, "r²SCAN_gap_with_the_coupling_eV": 1.45, "valence_top_at": "Γ", "conduction_bottom_at": "L", "valence_split_off_energy_eV": 0.1, "valence_spin_splitting_meV": 0, "valence_spin_splitting_coefficient_α_eV_Å": 0.09, "conduction_spin_splitting_meV": 0, "conduction_spin_splitting_coefficient_α_eV_Å": "under 0.05"}, "structure": {"cell": {"a": 4.033, "c": 6.194}, "sites": [["Y", "1a", 0, 0, 0], ["Cu", "1b", "1/3", "2/3", 0.413], ["Se", "1c", "2/3", "1/3", 0.2867], ["S", "1b", "1/3", "2/3", 0.7812]], "relaxed_in": "r²SCAN", "starting_structure": "a calculated one, made by putting other elements into a structure from the Materials Project or the Crystallography Open Database and relaxing it with the learned potential PET-OMat"}, "ground_state": {"method": "r²SCAN", "program": "dft", "energy_above_hull_meV_per_atom": 3, "magnetic_order": "none"}, "notes_on_the_results": {"notes": ["Without the coupling, the valence edge at Γ has three levels within 122 meV. With it, the second pair of levels there lies 37 meV lower than the first, and the third 175 meV lower. That fits one threefold level which the crystal field has split, with a split-off energy of 103 meV, though the levels' orbitals weren't examined.", "Without the coupling, the conduction edge isn't a threefold level that lies clear of the other bands, so it gets no split-off energy.", "Spins at the valence edge: the band's two branches lie within 1 meV of each other. Near Γ they part by 2αk, with a linear coefficient α of 0.09 eV Å along [0 0 1] and next to nothing across it. The two branches carry next to no spin.", "Spins at the conduction edge: the band's two branches lie within 1 meV of each other. Near L they have no splitting that is linear in k, or one with a coefficient under 0.05 eV Å. The fit gives about 0.031, which is too small to be resolved here."]}, "run_times": {"this_property": ["r²SCAN+SOC single point with band energies (4 atoms, 144 k-points, with a search for the band edges over many further k-points): 8 s on 16 vCPUs (AMD EPYC)."]}}